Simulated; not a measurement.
{"formula": "FrAgPaSe3", "space_group": "Cmcm", "property": "electric field gradients and quadrupole couplings", "method": {"name": "r²SCAN+rVV10", "program": "dft", "known_error": "In our tests on 74 crystals, none a known magnet or with a U, 83 quadrupole couplings lay typically 10% from the measured ones, but small ones can be far off, and in four salts with nearly degenerate d orbitals Fe's Mössbauer splittings were mostly 1.6 to 3 times too large."}, "notes": ["The gradients are for atoms at rest. Vzz is the tensor's principal value of largest size. A site's number counts its element's sites in the structure's order.", "Spin–orbit coupling is left out, which can move the gradients at and beside Pa. In our tests it moved some heavy elements' by next to nothing, and Bi's in Bi₂Se₃ by over half.", "We haven't compared a gradient at Fr with measurement, so the known error doesn't cover it.", "The gradients are those of the magnetic state, whose order, uneven filling of the orbitals or slight distortion can give a site a gradient or an asymmetry that the structure's symmetry forbids. Where it makes a site's atoms differ, the largest is given.", "The remaining notes are on the crystal's structure and ground state.", "Nearly all the compounds of Fr from which the hull is built are copies of like elements' compounds, so a missing competing phase is likelier than usual.", "Few compounds of Pa have been made, so a missing competing phase is likelier than usual.", "A partly filled 5f shell has several states in r²SCAN, and a calculation can end in one that is up to 0.1 eV per atom above the lowest, with another gap and another ranking of the magnetic orders.", "r²SCAN puts the filled 5f levels of protactinium too high and the empty ones too low, so the real gap may be much wider than r²SCAN's.", "With spin–orbit coupling a gap in r²SCAN+rVV10 is usually too narrow, so it needn't be nearer the real one than the gap without.", "r²SCAN+rVV10 can choose the wrong magnetic order, or give one to a crystal that really has none."], "caution": "Some of these results are doubtful; see the notes after them.", "values": {"sites": {"Fr": {"Vzz_1e21_V_per_m2": 15.4, "asymmetry": 0.2}, "Ag": {"Vzz_1e21_V_per_m2": -2.71, "asymmetry": 0.54, "Vzz_axis": "along c"}, "Pa": {"Vzz_1e21_V_per_m2": null}, "Se1": {"Vzz_1e21_V_per_m2": -7.21, "asymmetry": 0.81}, "Se2": {"Vzz_1e21_V_per_m2": 11.1, "asymmetry": 0.09}}}, "structure": {"cell": {"a": 4.285, "b": 15.914, "c": 10.982}, "sites": [["Fr", "4c", 0, 0.2553, 0.25], ["Ag", "4c", 0, 0.5416, 0.25], ["Pa", "4a", 0, 0, 0], ["Se", "4c", 0, 0.9422, 0.25], ["Se", "8f", 0, 0.3806, 0.5405]], "relaxed_in": "r²SCAN+rVV10", "starting_structure": "a guess, made by putting other elements into another crystal's structure, with its cell estimated from like compounds, by learned potentials and a fit to DFT's volumes"}, "ground_state": {"method": "r²SCAN+rVV10", "program": "dft", "energy_above_hull_meV_per_atom": 5, "magnetic_order": "antiferromagnetic"}, "notes_on_the_results": {"notes": ["In 10²¹ V/m², Vzz comes out as +10.2 (asymmetry 0.88) at Pa. That isn't given as a value, since the f shell may be partly filled, and this calculation can't be relied on for which of its orbitals are filled.", "By Löwdin's projections, Ag's d orbitals hold 9.83 electrons, and dxy + dx²−y² − (dxz + dyz)/2 − dz² is +0.04, with z along the axis of Vzz. These counts move charge from anions to cations, so they compare only between sites with like neighbours, and to about 0.03 electron. A positive imbalance makes Vzz more positive, but uneven p orbitals, which aren't counted, often outweigh it.", "Where the asymmetry is near 1, Vzz's sign and axis say little.", "The remaining notes are on the crystal's structure and ground state.", "The ground state's moments on protactinium are the spins alone, without the orbital moments that spin–orbit coupling brings. The real moments on protactinium, and their order, may be quite different, or they may vanish.", "The ground state's band edges weren't searched for again with spin–orbit coupling, so its gap with that may be too wide."]}, "run_times": {"this_property": ["r²SCAN+rVV10 single point with electric field gradients (24 atoms, 60 k-points, spin-polarised): 3.7 min on 16 vCPUs (Intel Xeon).", "r²SCAN+rVV10 single point (24 atoms, 60 k-points, spin-polarised): 1.8 min on 16 vCPUs (AMD EPYC).", "Together these used 88 vCPU-minutes."]}}